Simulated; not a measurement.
{"formula": "TlBa2MnCl8", "space_group": "P-1", "property": "Bader charges", "method": {"name": "r²SCAN+U+rVV10 (U = 1.7 eV on Mn), with Bader's analysis of the density", "program": "our DFT code", "known_error": "In our tests on over 100 crystals, our DFT code's and VASP's mean charges of an element differed by 0.01 e in the median, and by about 0.3 e at most, in perchlorates, where our DFT code's match a calculation with all the electrons."}, "notes": ["Sites are numbered by element in the order of the structure's list, and are given only where an element's atoms differ by 0.05 e or more.", "A Bader charge is not an oxidation state: in a salt it's usually smaller, and in an alloy it also counts how the atoms share the space.", "Our own script averages the atoms' charges, and gives any maximum of the density on a bond between two like atoms of a non-metal or metalloid to those atoms.", "The values leave out spin–orbit coupling.", "The remaining notes are on the crystal's structure and ground state.", "In our tests on five chlorides and bromides, the gap in r²SCAN with a U was up to 1.5 eV too narrow.", "r²SCAN+U+rVV10 can choose the wrong magnetic order, or give one to a crystal that really has none."], "caution": "The crystal's structure or ground state is in some doubt; see the notes after the results.", "values": {"mean_charges_e": {"Tl": 0.8, "Ba": 1.62, "Mn": 1.59, "Cl": -0.7}, "charges_of_unlike_sites_e": {"Cl1": -0.63, "Cl2": -0.77, "Cl3": -0.64, "Cl4": -0.76}, "mean_basin_volumes_Å3": {"Tl": 34.6, "Ba": 26.4, "Mn": 9.5, "Cl": 29.6}}, "structure": {"cell": {"a": 6.828, "b": 5.867, "c": 8.72, "alpha": 73.76, "beta": 88.78, "gamma": 84.62}, "sites": [["Tl", "1a", 0, 0, 0], ["Ba", "2i", 0.479, 0.3255, 0.2868], ["Mn", "1b", 0, 0, 0.5], ["Cl", "2i", -0.0101, 0.3202, 0.2732], ["Cl", "2i", 0.2913, 0.7934, 0.3719], ["Cl", "2i", 0.2286, 0.1625, 0.6169], ["Cl", "2i", 0.6345, 0.7227, 0.0303]], "relaxed_in": "r²SCAN+U+rVV10 (U = 1.7 eV on Mn)", "starting_structure": "a calculated one from the Alexandria database"}, "ground_state": {"method": "r²SCAN+U+rVV10", "program": "our DFT code", "energy_above_hull_meV_per_atom": 84, "magnetic_order": "ferromagnetic", "kind_of_order_is_decided_in_this_method": false}, "notes_on_the_results": {"notes": ["The remaining notes are on the crystal's structure and ground state.", "The crystal's relaxation moved far from the starting structure.", "The magnetic order is undecided, since the lowest states are too close to rank with confidence."]}, "run_times": {"this_property": ["Our DFT code, r²SCAN+U+rVV10 single point with Bader charges (12 atoms, 144 k-points, spin-polarised): 67 s on 16 vCPUs (Intel Xeon)."]}}